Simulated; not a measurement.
{"formula": "LaVO4", "space_group": "P2_1/c", "property": "the optical frequencies, with the atoms that move in each", "method": {"name": "lattice dynamics at Γ, starting from the crystal as relaxed in SCAN", "program": "VASP 6.6.1", "run_in": "SCAN", "as_run": ["VASP calculated the vibrations at Γ from displacements in SCAN, for the relaxed crystal."], "in_general": "The harmonic frequencies at the zone centre of the primitive cell are calculated in the ground state's own method and magnetic order, for a metal or an insulator. They leave out the longitudinal shift, anharmonicity and the rest of the zone, so they can't show that a crystal is stable. Against 15 or more crystals' measurements, r²SCAN's and HSE06's highest frequency was typically 2 or 3% off, more if soft. Our DFT code gives the force constants, or VASP the forces on displaced atoms, from which our own scripts take them. The scripts impose the crystal's symmetry and the acoustic sum rule, and find the modes."}, "notes": ["VASP calculated the vibrations at Γ from displacements in SCAN, for the relaxed crystal."], "values": {"lowest_optical_vibration_at_Γ_in_cm⁻¹": 67, "highest_vibration_at_Γ_without_the_longitudinal_shift_in_cm⁻¹": 902}, "structure": {"cell": {"a": 6.709, "b": 7.272, "c": 8.374, "beta": 125.7}, "sites": [["La", "4e", 0.1754, 0.1566, 0.2781], ["V", "4e", 0.3138, 0.6651, 0.199], ["O", "4e", 0.111, 0.6561, 0.614], ["O", "4e", 0.1817, 0.0015, 0.7546], ["O", "4e", 0.3422, 0.6056, 0.0178], ["O", "4e", 0.3905, 0.2207, 0.1183]], "relaxed_in": "SCAN", "starting_structure": "a measured one from the Crystallography Open Database"}, "notes_on_the_results": {"notes": ["Optical vibrations at Γ in cm⁻¹, each with the element that has the largest share of its kinetic energy: 67 (72% La), 73 (78% La), 81 (77% La), 88 (75% La), 92 (60% La), 100 (50% O), 105 (85% La), 105 (81% La), 118 (74% La), 124 (67% O), 127 (60% O), 129 (70% La), 137 (70% O), 145 (58% O), 153 (44% O), 155 (55% O), 157 (90% O), 157 (65% O), 166 (38% O), 167 (46% O), 169 (40% O), 185 (48% O), 192 (79% O), 195 (81% O), 202 (55% O), 220 (86% O), 226 (76% O), 227 (85% O), 227 (74% O), 238 (76% O), 250 (80% O), 253 (97% O), 255 (94% O), 291 (88% O), 298 (93% O), 306 (82% O), 310 (93% O), 330 (85% O), 332 (94% O), 349 (96% O), 359 (87% O), 369 (95% O), 370 (95% O), 388 (96% O), 394 (89% O), 395 (86% O), 403 (90% O), 426 (79% O), 429 (93% O), 435 (71% O), 438 (77% O), 439 (94% O), 481 (81% O), 783 (65% O), 786 (66% O), 790 (64% O), 804 (66% O), 809 (64% O), 810 (68% O), 828 (70% O), 838 (71% O), 849 (69% O), 854 (77% O), 858 (68% O), 873 (98% O), 874 (85% O), 888 (98% O), 890 (85% O), 902 (80% O). In a polar crystal these are the transverse frequencies.", "Each element's frequency in cm⁻¹, if one of its atoms moved in every primitive cell, all in step, with the other atoms held, as a root mean square over sites and directions: La 128, V 520 and O 494. The root mean square of all the frequencies at Γ, with the three acoustic ones as zero, is 459 cm⁻¹."]}, "run_times": {"this_calculation": ["VASP, SCAN forces in one displaced cell for Γ phonons, 36 runs (24 atoms, 36 k-points): 11 to 66 min each on 16 vCPUs, summing to 19 h."]}}